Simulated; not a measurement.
{"property": "energy of a planar fault", "host": "BeO", "host_structure": "wurtzite", "fault": "inclusion of four cubically stacked layers on (0 0 0 1)", "series": ["The inclusion of four cubically stacked layers on (0 0 0 1) in wurtzite crystals", "Planar faults in wurtzite BeO"], "definition": "The energy is the excess over the perfect crystal, for each unit of the fault's area. The energy is the whole inclusion's, with both its faces.", "method": "r²SCAN, with plane waves and PAW, in a periodic cell of 48 atoms with no vacuum, and one fault in its 52 Å. The stacking defines the structure, so none was searched for. The atoms and the cell relaxed along the normal, keeping the threefold symmetry. The plane waves faded out smoothly about a cutoff of 540 eV, with Gaussian smearing of 0.01 eV, and energies are taken to zero width. It was relaxed on 10×10×1 (generalised) k-points, and its energy is on 17×17×1 (generalised). The DFT code's search for lower electronic states ran on each final structure, and included magnetic ones. HSE06, PBEsol and LDA repeated it as single points on r²SCAN's structures, at 510, 510 and 510 eV. The structures were scaled by 1.000 for PBEsol and 0.990 for LDA, which brings the pure host to that functional's own volume. HSE06 took the coarser mesh, and its energies add r²SCAN's change from that to the finer one. TASK gave band edges alone. There is no spin–orbit coupling, and no vibration or temperature. Neighbours are listed out to 2.00 Å, or to 1.22 times the nearest one's distance if that is more.", "known_errors": "Against measured intrinsic, I2 and single Shockley faults in 20 semiconductors, the median error was 10% (6 mJ/m²) in r²SCAN, 11% in HSE06, 18% in PBEsol and 29% in LDA. r²SCAN missed by a factor of 1.7 to 4.6 in ZnO, where it was low, and in GaN, InN, BeO, ZnS and ZnSe, where it was high. Other stackings' energies weren't checked. Cells half as long again moved 14 faults' energies by 1.2 mJ/m² (0.5%) on average, and at most by 9 (2.5%).", "fault_energy_mJ_per_m2": {"r2SCAN": 153, "HSE06": 178, "PBEsol": 144, "LDA": 135}, "agreement": "The methods agree on the sign. They span 43, or 28% of their mean size.", "band_edges": {"about": "These are one-electron levels of the repeated cell, with no exciton. Each shift is from the perfect crystal's edge, aligned by the atoms' potentials midway between faults, and a narrowing over the gap means that the bands overlap. r²SCAN looked for the edges at the crystal's valleys and along lines of the plane's zone, and the other functionals took its best k-points, which are in the cell's first two reciprocal vectors. A share is a level's within 8 Å of a fault's middle, where 29% of the atoms lie. A level that the fault binds weakly or repels depends on the faults' spacing, and on the field that their steps of potential leave between them. A shift away from the gap comes from the repetition, and a lone fault has none. Against 12 measured falls of an exciton's energy at stacking faults, HSE06's narrowing had a median error of 23% (0.03 eV). It was within 15% for six of seven faults in 4H-SiC and 78% too large for the (4,1) fault, and 31 to 52% too small in GaN, ZnO and GaAs. Other boundaries' levels weren't checked. Cells half as long again moved five narrowings by 0.02 eV (14%) on average, and more than doubled 3C-SiC's, which is polar.", "HSE06": {"perfect_gap_eV": 9.564, "narrowing_eV": 0.65, "last_filled_level": {"shift_eV": 0.098, "share_near_a_fault": 0.49, "k_in_the_plane": [0.0, 0.0]}, "first_empty_level": {"shift_eV": -0.553, "share_near_a_fault": 1.0, "k_in_the_plane": [0.5, 0.0]}}, "r2SCAN": {"perfect_gap_eV": 8.557, "narrowing_eV": 0.55, "last_filled_level": {"shift_eV": 0.105, "share_near_a_fault": 0.5, "k_in_the_plane": [0.0, 0.0]}, "first_empty_level": {"shift_eV": -0.445, "share_near_a_fault": 1.0, "k_in_the_plane": [0.5, 0.0]}}, "TASK": {"perfect_gap_eV": 9.925, "narrowing_eV": 0.609, "last_filled_level": {"shift_eV": 0.117, "share_near_a_fault": 0.53, "k_in_the_plane": [0.0, 0.0]}, "first_empty_level": {"shift_eV": -0.491, "share_near_a_fault": 1.0, "k_in_the_plane": [0.5, 0.0]}}, "agreement_on_the_narrowing": "The methods agree on the sign. They span 0.1, or 17% of their mean size."}, "rise_in_an_electron's_potential_energy_across_the_fault_towards_the_cation_face_eV": {"r2SCAN": -0.532, "HSE06": -0.53, "PBEsol": -0.543, "LDA": -0.537}, "at_the_fault_r2SCAN": {"energy_for_each_cell_of_the_plane_meV": 60.1, "area_of_that_cell_ang2": 6.27, "on_the_coarser_mesh_mJ_per_m2": 153, "expansion_along_the_normal_ang": 0.026, "before_relaxing_mJ_per_m2": 156, "layers_by_cubic_or_hexagonal_stacking": "hhhhhhhhhhcccchhhhhhhhhh", "nearest_inequivalent_atoms": [{"element": "O", "height_ang": -4.65, "stacking": "hexagonal", "neighbours_ang": "3 Be at 1.643, 1 Be at 1.649", "bader_charge_e": -1.76}, {"element": "Be", "height_ang": -4.12, "stacking": "cubic", "neighbours_ang": "3 O at 1.643, 1 O at 1.653", "bader_charge_e": 1.76}, {"element": "O", "height_ang": -2.46, "stacking": "cubic", "neighbours_ang": "3 Be at 1.644, 1 Be at 1.653", "bader_charge_e": -1.76}, {"element": "Be", "height_ang": -1.92, "stacking": "cubic", "neighbours_ang": "3 O at 1.644, 1 O at 1.653", "bader_charge_e": 1.76}, {"element": "O", "height_ang": -0.27, "stacking": "cubic", "neighbours_ang": "3 Be at 1.644, 1 Be at 1.653", "bader_charge_e": -1.76}, {"element": "Be", "height_ang": 0.27, "stacking": "cubic", "neighbours_ang": "3 O at 1.644, 1 O at 1.653", "bader_charge_e": 1.76}, {"element": "O", "height_ang": 1.92, "stacking": "cubic", "neighbours_ang": "3 Be at 1.644, 1 Be at 1.653", "bader_charge_e": -1.76}, {"element": "Be", "height_ang": 2.46, "stacking": "cubic", "neighbours_ang": "3 O at 1.644, 1 O at 1.653", "bader_charge_e": 1.76}, {"element": "O", "height_ang": 4.11, "stacking": "cubic", "neighbours_ang": "3 Be at 1.645, 1 Be at 1.653", "bader_charge_e": -1.76}, {"element": "Be", "height_ang": 4.65, "stacking": "hexagonal", "neighbours_ang": "4 O at 1.646", "bader_charge_e": 1.76}]}, "perfect_crystal_r2SCAN": {"space_group": "P6_3mc (186)", "unstrained_cell_to_which_the_indices_refer": {"a_ang": 2.691, "b_ang": 2.691, "c_ang": 4.371, "alpha": 90.0, "beta": 90.0, "gamma": 120.0}, "bulk_modulus_at_fixed_shape_and_sites_GPa": 225, "unstrained_gap_eV": 8.56, "atoms": [{"element": "O", "neighbours_ang": "3 Be at 1.643, 1 Be at 1.651", "bader_charge_e": -1.76}, {"element": "Be", "neighbours_ang": "3 O at 1.643, 1 O at 1.651", "bader_charge_e": 1.76}]}, "structure_r2SCAN": {"space_group": "R3m (160)", "cell_ang": [[2.691, 0.0, 0.0], [1.345, 2.33, 0.0], [-1.345, 0.777, 52.474]], "atoms_ang": ["Be 0.000 0.000 -0.012", "O 1.345 2.330 1.637", "Be 2.691 1.554 2.174", "O 2.691 1.554 3.823", "Be 1.345 2.330 4.359", "O 1.345 2.330 6.008", "Be 2.691 1.554 6.545", "O 2.691 1.554 8.194", "Be 1.345 2.330 8.731", "O 1.345 2.330 10.380", "Be 2.691 1.554 10.916", "O 2.691 1.554 12.565", "Be 1.345 2.330 13.102", "O 1.345 2.330 14.751", "Be 2.691 1.554 15.287", "O 2.691 1.554 16.936", "Be 1.345 2.330 17.473", "O 1.345 2.330 19.122", "Be 2.691 1.554 19.658", "O 2.691 1.554 21.307", "Be 1.345 2.330 21.842", "O 1.345 2.330 23.495", "Be 1.345 0.777 24.033", "O 1.345 0.777 25.686", "Be 0.000 1.554 26.224", "O 0.000 1.554 27.877", "Be 1.345 2.330 28.415", "O 1.345 2.330 30.068", "Be 1.345 0.777 30.608", "O 1.345 0.777 32.256", "Be 1.345 2.330 32.793", "O 1.345 2.330 34.442", "Be 1.345 0.777 34.978", "O 1.345 0.777 36.627", "Be 1.345 2.330 37.164", "O 1.345 2.330 38.813", "Be 1.345 0.777 39.349", "O 1.345 0.777 40.998", "Be 1.345 2.330 41.535", "O 1.345 2.330 43.184", "Be 1.345 0.777 43.720", "O 1.345 0.777 45.369", "Be 1.345 2.330 45.906", "O 1.345 2.330 47.555", "Be 1.345 0.777 48.091", "O 1.345 0.777 49.741", "Be 1.345 2.330 50.277", "O 1.345 2.330 51.926"]}, "run_times": ["r²SCAN relaxation of the perfect crystal, in the DFT code (4 atoms): 10 s on 8 vCPUs (AMD EPYC).", "r²SCAN relaxation of a fault, with single points of it and of the perfect crystal, in the DFT code (48 atoms): 81 s on 16 vCPUs (AMD EPYC).", "HSE06 single points on r²SCAN's structures, in the DFT code (48 atoms): 439 s on 16 vCPUs (Intel Xeon).", "PBEsol search for the perfect crystal's volume, in the DFT code (4 atoms): 4 s on 8 vCPUs (AMD EPYC).", "PBEsol single points on r²SCAN's structures, in the DFT code (48 atoms): 91 s on 16 vCPUs (Intel Xeon).", "LDA search for the perfect crystal's volume, in the DFT code (4 atoms): 4 s on 8 vCPUs (AMD EPYC).", "LDA single points on r²SCAN's structures, in the DFT code (48 atoms): 77 s on 16 vCPUs (Intel Xeon 6975P-C).", "TASK single points on r²SCAN's structures, in the DFT code (48 atoms): 149 s on 16 vCPUs (Intel Xeon 6975P-C)."]}